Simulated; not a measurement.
{"material": "amorphous Al₅₈Si₃₆Zr₆ oxide", "family": "silicate glasses and oxynitrides", "design": {"base": "Al", "second": "Si", "second_percent": 36, "third": "Zr", "third_percent": 6, "fourth": null, "fourth_percent": 0, "nitrogen": 0}, "nominal_atomic_percent": {"Al": 21.4, "O": 63.1, "Si": 13.28, "Zr": 2.21}, "method": "One cell of this glass, which learned potentials quenched from the melt and DFT then relaxed. One cell's values scatter about the glass's. Springs kept the hot anions from pairing. So fast a quench leaves more disorder than a real glass has, and the composition may really crystallise or unmix. VASP then calculated the cells in r²SCAN+rVV10 at one k-point, without spin. A cell counts as relaxed if no force is over 0.15 eV/Å. A learned potential proposes how the ions follow a strain or a field, and directions in which it slides are pinned. That can leave one cell's modulus a fifth too high. The moduli are Voigt's averages, an upper bound. Neighbours are counted within 1.32 times the cation's usual distance to its three nearest anions, and their means are over the cations. The mean bond length averages each kind of bond's median. The formation energy is from the elements' crystals and molecules, whose runs had their own cutoff and k-meshes, with no correction. The electrons' responses are plain r²SCAN's. The spectrum is of independent electrons on a finer mesh, with the empty bands raised by HSE06's shift. Tauc's line is fitted where α is 30,000 to 200,000 per cm, and no gap is given where it ends well below the cells' lowest transitions. The index is at 633 nm, from ε∞ in a finite field, with that spectrum's dispersion.", "check_against_measurements": {"summary": "Against measurements on dense films and bulk glasses of oxides and oxynitrides, this method's mean error, and its root-mean-square error in a change, were: density 1% low and 5% (45 cases); Young's modulus 18% low and 21% (29 cases); index 1% high and 3% (34 cases); dielectric constant κ 3% low and 37% (76 cases); Tauc gap 13% low and 23% (31 cases, and 1 with no value). Over amorphous materials of all sorts, they were 1% high and 2% for 50 bond lengths, and 1% high and 13% for 53 coordination numbers. No formation energy or thermal conductivity was compared.", "properties": {"density": {"bar": "met", "least_change_taken_as_resolved": "12%"}, "Young's modulus": {"bar": "missed, with an error in a change of 21% (23% among films), against a bar of 11% and 64% for predicting no change", "least_change_taken_as_resolved": "26%"}, "refractive index": {"bar": "missed, with an error in a change of 4.1% among films, against a bar of 3.5% and 19% for predicting no change", "least_change_taken_as_resolved": "7%"}, "dielectric constant κ": {"bar": "missed, with an error in a change of 37% (45% among films), against a bar of 15% and 90% for predicting no change", "least_change_taken_as_resolved": "57%"}, "Tauc gap": {"bar": "missed, with an error in a change of 23%, against a bar of 9% and 39% for predicting no change", "least_change_taken_as_resolved": "26%"}, "mean bond length": {"bar": "missed, with an error in a change of 2.7% among films, against a bar of 2% and 22% for predicting no change", "least_change_taken_as_resolved": "4%"}, "mean coordination number": {"bar": "missed, with an error in a change of 13% (15% among films), against a bar of 10% and 69% for predicting no change", "least_change_taken_as_resolved": "17%"}}}, "atoms_in_the_cell": {"Al": 22, "O": 63, "Si": 13, "Zr": 2}, "density_g_per_cm3": 2.968, "youngs_modulus_gpa": 109.682, "mean_coordination": 4.405, "mean_bond_length_angstrom": 1.769, "formation_energy_ev_per_atom": -3.113, "static_dielectric_constant": 6.87, "refractive_index": 1.631, "tauc_gap_ev": 6.028, "bulk_modulus_gpa": 81.575, "shear_modulus_gpa": 42.982, "electronic_dielectric_constant": 2.623, "hse06_gap_between_levels_at_gamma_ev": 5.656, "failures": [], "structure_from_the_learned_potential": {"cubic_cell_side_angstrom": 10.649, "positions_angstrom": {"Al": [[9.937, 1.301, 4.118], [6.383, 6.985, 9.741], [8.095, 1.619, 9.203], [9.726, 8.432, 5.917], [5.907, 5.097, 5.604], [4.461, 0.759, 10.02], [3.524, 9.834, 5.272], [2.369, 1.747, 5.45], [6.119, 1.207, 7.523], [1.451, 2.14, 10.532], [7.344, 4.855, 3.142], [8.971, 8.0, 0.439], [7.938, 9.178, 7.871], [0.368, 5.834, 7.212], [10.337, 8.32, 8.692], [1.644, 10.041, 10.309], [8.786, 5.364, 5.955], [0.748, 3.795, 4.698], [9.574, 0.52, 1.068], [1.21, 7.443, 0.906], [7.357, 7.721, 4.781], [2.905, 0.462, 7.874]], "O": [[1.227, 3.086, 9.053], [6.669, 2.664, 8.554], [4.668, 0.661, 8.277], [5.113, 4.427, 7.254], [2.832, 2.169, 7.143], [7.162, 7.707, 0.645], [5.964, 6.931, 6.009], [4.839, 6.663, 10.395], [9.794, 9.411, 7.456], [6.717, 8.33, 3.311], [8.66, 8.176, 9.318], [4.359, 2.661, 2.717], [4.213, 0.015, 2.23], [9.83, 1.798, 2.343], [4.901, 2.235, 0.13], [6.281, 8.18, 8.304], [7.868, 8.775, 6.112], [6.267, 1.14, 3.515], [2.507, 3.483, 4.685], [0.787, 8.188, 2.786], [10.169, 6.854, 0.897], [8.496, 4.081, 2.149], [10.321, 5.195, 8.724], [10.24, 10.291, 3.926], [9.509, 6.777, 6.71], [3.805, 7.373, 7.651], [0.621, 1.999, 4.991], [6.349, 5.914, 2.269], [7.758, 5.889, 4.597], [4.216, 4.668, 1.36], [0.747, 8.216, 5.423], [3.747, 0.866, 4.539], [9.319, 9.419, 1.664], [8.481, 1.887, 4.795], [2.459, 6.217, 1.495], [4.881, 9.343, 6.264], [2.406, 7.039, 9.975], [2.459, 9.427, 8.708], [0.384, 8.803, 10.225], [1.975, 5.189, 6.982], [8.267, 0.903, 0.074], [7.444, 4.545, 6.727], [0.505, 0.677, 0.27], [10.463, 3.46, 0.379], [4.805, 9.837, 10.588], [2.636, 0.91, 9.738], [1.859, 6.168, 4.158], [3.3, 4.636, 9.758], [6.602, 3.703, 4.308], [4.703, 8.028, 1.88], [7.48, 0.268, 8.138], [3.024, 8.605, 4.192], [6.068, 1.814, 5.966], [0.344, 4.033, 3.013], [6.878, 5.381, 9.163], [2.434, 2.749, 1.13], [2.326, 10.64, 6.272], [2.47, 9.15, 0.965], [9.288, 2.754, 8.761], [10.346, 4.605, 5.835], [4.615, 5.355, 4.454], [1.026, 7.413, 7.934], [9.15, 8.012, 4.134]], "Si": [[4.682, 1.159, 3.227], [4.062, 9.354, 1.28], [9.992, 8.939, 3.121], [4.004, 3.071, 1.153], [6.568, 4.26, 8.091], [6.92, 2.12, 4.655], [10.395, 3.741, 9.333], [6.222, 7.481, 2.053], [2.509, 7.786, 8.535], [1.659, 7.763, 4.208], [3.51, 5.868, 0.193], [9.938, 3.458, 1.956], [5.215, 7.971, 7.034]], "Zr": [[3.079, 4.025, 7.921], [3.189, 4.927, 3.329]]}}, "structure_relaxed_by_dft": {"cubic_cell_side_angstrom": 10.634, "positions_angstrom": {"Al": [[9.93, 1.29, 4.127], [6.377, 6.983, 9.726], [8.071, 1.619, 9.196], [9.709, 8.429, 5.896], [5.903, 5.086, 5.591], [4.463, 0.752, 10.011], [3.518, 9.82, 5.263], [2.368, 1.74, 5.45], [6.101, 1.203, 7.511], [1.445, 2.144, 10.53], [7.329, 4.845, 3.134], [8.952, 7.989, 0.436], [7.923, 9.173, 7.85], [0.363, 5.832, 7.207], [10.324, 8.33, 8.672], [1.639, 10.03, 10.302], [8.77, 5.361, 5.942], [0.759, 3.792, 4.708], [9.552, 0.518, 1.076], [1.199, 7.434, 0.904], [7.338, 7.711, 4.769], [2.897, 0.457, 7.869]], "O": [[1.229, 3.075, 9.038], [6.652, 2.659, 8.543], [4.658, 0.653, 8.269], [5.104, 4.426, 7.245], [2.831, 2.156, 7.141], [7.146, 7.712, 0.635], [5.95, 6.92, 5.988], [4.831, 6.67, 10.374], [9.776, 9.412, 7.431], [6.709, 8.331, 3.298], [8.649, 8.189, 9.302], [4.366, 2.669, 2.715], [4.201, 0.028, 2.212], [9.823, 1.787, 2.353], [4.905, 2.231, 0.128], [6.279, 8.166, 8.286], [7.851, 8.767, 6.094], [6.264, 1.125, 3.51], [2.515, 3.474, 4.695], [0.79, 8.172, 2.775], [10.143, 6.84, 0.903], [8.485, 4.069, 2.146], [10.312, 5.197, 8.725], [10.215, 10.263, 3.925], [9.491, 6.775, 6.699], [3.799, 7.365, 7.632], [0.625, 1.992, 4.997], [6.352, 5.909, 2.252], [7.734, 5.88, 4.589], [4.226, 4.674, 1.35], [0.746, 8.207, 5.407], [3.734, 0.866, 4.527], [9.305, 9.402, 1.654], [8.475, 1.874, 4.805], [2.451, 6.207, 1.488], [4.881, 9.338, 6.251], [2.399, 7.02, 9.955], [2.451, 9.418, 8.697], [0.389, 8.784, 10.21], [1.972, 5.192, 6.975], [8.242, 0.916, 0.09], [7.434, 4.543, 6.72], [0.497, 0.675, 0.274], [10.469, 3.439, 0.387], [4.81, 9.809, 10.571], [2.636, 0.909, 9.743], [1.861, 6.148, 4.159], [3.293, 4.623, 9.745], [6.603, 3.692, 4.303], [4.686, 8.009, 1.89], [7.463, 0.27, 8.131], [3.025, 8.596, 4.174], [6.046, 1.819, 5.96], [0.354, 4.021, 3.021], [6.872, 5.378, 9.16], [2.437, 2.755, 1.14], [2.32, 10.617, 6.266], [2.462, 9.133, 0.97], [9.274, 2.746, 8.755], [10.329, 4.603, 5.832], [4.626, 5.335, 4.425], [1.019, 7.411, 7.916], [9.131, 7.981, 4.123]], "Si": [[4.677, 1.16, 3.222], [4.056, 9.336, 1.28], [9.973, 8.912, 3.113], [4.011, 3.076, 1.147], [6.555, 4.257, 8.084], [6.913, 2.111, 4.652], [10.384, 3.736, 9.324], [6.213, 7.476, 2.042], [2.504, 7.775, 8.518], [1.662, 7.746, 4.195], [3.507, 5.864, 0.19], [9.931, 3.446, 1.963], [5.211, 7.961, 7.017]], "Zr": [[3.073, 4.013, 7.905], [3.185, 4.907, 3.311]]}}, "run_times": ["melt and quench on the learned potential PET-MAD-S 1.6 (with VASP's single points, to correct its pressure), 6 runs (98 to 103 atoms): 4,995 to 6,305 s each on 4 vCPUs (AMD EPYC).", "r²SCAN+rVV10 relaxation in VASP, 6 runs (98 to 103 atoms): 166 to 470 s each on 16 vCPUs (AMD EPYC, Intel Xeon).", "r²SCAN response to a field in VASP, 4 runs (98 to 103 atoms): 455 to 1,171 s each on 16 vCPUs (AMD EPYC, Intel Xeon).", "r²SCAN response to a field in VASP (again, by damped steps, as the Born charges had missed their sum rule) (103 atoms): 1,535 s on 16 vCPUs (AMD EPYC).", "r²SCAN+rVV10 force constants in VASP, 4 runs (98 to 103 atoms): 218 to 701 s each on 16 vCPUs (AMD EPYC).", "r²SCAN+rVV10 elastic constants in VASP, 6 runs (98 to 103 atoms): 339 to 706 s each on 16 vCPUs (AMD EPYC, Intel Xeon).", "HSE06 levels in VASP, 4 runs (98 to 103 atoms): 73 to 135 s each on 16 vCPUs (AMD EPYC, Intel Xeon).", "r²SCAN optical spectrum in VASP, 4 runs (98 to 103 atoms): 193 to 466 s each on 16 vCPUs (AMD EPYC, Intel Xeon)."]}